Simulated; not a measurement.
{"formula": "Co2HfAl", "space_group": "Fm-3m", "property": "magnetocrystalline anisotropy and orbital moments", "method": {"name": "r²SCAN with spin–orbit coupling, in the projected form, by second variation, summed by tetrahedra", "program": "dft", "known_error": "On 20 ferromagnetic metals in our tests, given their measured structures and orders, it had the measured easy direction for 16 and the anisotropy constant within a factor of two for 10, but another order can reverse its sign. r²SCAN has no unique form for spins that can tilt. On 60 random magnets with small cells, in the DFT code but with smearing, older PAW data and coarser k-meshes, the spin–orbit part in its multicollinear form, which we trust less, differed from the projected form's by a median of 21%, and had the other sign for 6. In the projected form, second variation came within 10% of self-consistent runs for 56 of the 58 of those that had both."}, "notes": ["With so heavy an element, second variation can be a third off a self-consistent result.", "The anisotropy is for 0 K, and includes the dipolar energy. We haven't tested the orbital moments against measurements.", "The remaining notes are on the crystal's structure and ground state.", "r²SCAN can give a metal moments that are too large, or that the real one lacks, and can choose the wrong order."], "caution": "The crystal's structure or ground state is in some doubt; see the notes after the results.", "structure": {"cell": {"a": 6.029}, "sites": [["Co", "8c", 0.25, 0.25, 0.25], ["Hf", "4a", 0, 0, 0], ["Al", "4b", 0.5, 0.5, 0.5]], "relaxed_in": "r²SCAN", "starting_structure": "a calculated one from the Materials Project"}, "values": {"anisotropy_constant_MJ_per_m3": -1.42, "anisotropy_energy_meV_per_magnetic_atom": -0.24, "easy_plane_at_right_angles_to": "c", "direction_is_clear_of_the_k_point_error": true, "orbital_moments_μB": {"spins along c": {"Co": 0.051}, "spins along a": {"Co": 0.049}}}, "ground_state": {"method": "r²SCAN", "program": "dft", "energy_above_hull_meV_per_atom": 0, "magnetic_order": "antiferromagnetic"}, "notes_on_the_results": {"notes": ["In the calculated order, spins are opposed in 1/3 of the Co–Co pairs at 3.01 Å and in 2/3 at 4.26 Å. The real crystal's pattern can be another.", "Spin–orbit coupling is added to the collinear state by second variation. In r²SCAN the spin moments within atomic spheres are Co ±1.20 μB.", "The spins lie in the plane at right angles to c. Along c they cost 0.243 meV per magnetic atom more, so K = −1.42 MJ/m³, to within about 0.08 from the k-points and how they are summed. The order has less symmetry than the crystal, and this is for the domain whose spins are reversed by the shortest step along [011] and kept by that along [110].", "In meV per magnetic atom, the energy along a less that along c is made of −0.221 from spin–orbit coupling in second variation with smearing, −0.007 from removing the smearing and −0.015 from the dipolar fields between the atoms (without a sample's shape). Half the change in each element's spin–orbit energy is Co −0.134, Hf −0.073, Al +0.005. That splits what two elements cause together equally between them, and would add up to the first part if second order were exact.", "Orbital moments are means over a site's atoms, projected on orthogonalised (Löwdin) atomic orbitals, in second variation, and positive where parallel to the atom's spin.", "The dipolar part is summed over the spin density of the run without spin–orbit coupling. It leaves out each atom's field on itself, taking an atom to be all the points that lie nearest to it. With touching spheres as the atoms, it would be −0.013 meV per magnetic atom, in place of −0.015.", "In its projected form, r²SCAN sees the spin density only along the direction that is being tested, so a tilt of the spins away from that direction has no exchange field.", "The finest k-mesh has 3,456 points. The directions' energies are summed on it by tetrahedra, which have no smearing but converge more slowly with the k-mesh. The density, the spin and orbital moments and the elements' shares have a Gaussian smearing of 0.1 eV. The PAW data and the cutoff, of 561 eV, are the defaults of the DFT code.", "The remaining notes are on the crystal's structure and ground state.", "In its magnetic order, a distortion strains the crystal by up to 2.1%, which is averaged out in the structure that is given."]}, "run_times": {"this_property": ["r²SCAN single point (8 atoms, 432 k-points, spin-polarised): 25 s on 4 vCPUs (Intel Xeon).", "NumPy and SciPy, dipolar sum over the spin density: 4 s on 4 vCPUs (Intel Xeon).", "r²SCAN single point with force-theorem magnetic anisotropy, continued from the converged state (8 atoms, 432 k-points, 3,456-point k-mesh for the non-self-consistent bands, spin-polarised): 3.7 min on 4 vCPUs (Intel Xeon).", "Together these used 17 vCPU-minutes."]}}